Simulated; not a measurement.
{"formula": "NiIrZnGa", "space_group": "F-43m", "property": "relaxed structure and formation energy", "method": {"name": "r²SCAN", "program": "our DFT code", "known_error": "On magnetic metals in our tests, it missed measured formation enthalpies by 0.08 eV per atom and volumes by 2% on average. Its competing phases and elements may have used any of our builds. Put on one zero, their energies agreed within 0.13 meV per atom in nine of ten, but about one magnetic run in fifty ended in another state."}, "notes": ["A learned potential took the relaxation's first steps, and DFT finished it. No distortion of lower symmetry was looked for, except any that an order of spins or orbitals brings, so the crystal may be unstable against one.", "The values with spin–orbit coupling rest on a further run, with no atom moved and the spins started along c. All the others leave it out. In our tests on six compounds, our DFT code and VASP differed by 0.01 eV per atom on average in the coupling's effect on the formation energy.", "The hull is built from a list of measured and predicted phases of these elements, in the same method. Most of those were relaxed by a learned potential and then loosely by DFT, which in a few left the potential's cell as it was.", "In our tests the cohesive energies of 22 transition metals missed by 0.4 eV per atom on average, and a compound carries its elements' errors in proportion.", "The states at the Fermi level are averaged over about 0.1 eV.", "Our list of phases has no other structure of this formula, so none was compared."], "caution": "Some of these results are doubtful; see the notes after them.", "structure": {"cell": {"a": 5.903}, "sites": [["Ni", "4a", 0, 0, 0], ["Ir", "4b", 0.5, 0.5, 0.5], ["Zn", "4c", 0.25, 0.25, 0.25], ["Ga", "4d", 0.75, 0.75, 0.75]], "relaxed_in": "r²SCAN", "before_relaxation": {"source": "a calculated one from the Alexandria database", "space_group": "F-43m", "cell": {"a": 5.979}, "sites": [["Ni", "4a", 0, 0, 0], ["Ir", "4b", 0.5, 0.5, 0.5], ["Zn", "4c", 0.25, 0.25, 0.25], ["Ga", "4d", 0.75, 0.75, 0.75]]}}, "values": {"formation_energy_eV_per_atom": -0.363, "energy_above_hull_meV_per_atom": 10, "cohesive_energy_eV_per_atom": 4.39, "band_gap_eV": 0.0, "states_at_fermi_level_per_eV_per_atom": 0.45, "unenhanced_sommerfeld_coefficient_mJ_per_K2_per_mol_of_atoms": 1.05, "density_g_per_cm3": 12.46, "volume_Å3_per_atom": 12.86, "magnetic_order": "ferromagnetic", "kind_of_order_is_decided_in_this_method": false, "net_moment_μB_per_formula_unit": 0.13, "formation_energy_with_spin_orbit_eV_per_atom": -0.351, "band_gap_with_spin_orbit_eV": 0.0, "dimensions_of_bonding": 3, "is_polar": false, "nearest_neighbours_Å": {"Ir–Zn": 2.56, "Ni–Ga": 2.56, "Ni–Zn": 2.56}, "neighbours": {"Ni": "4 Zn at 2.56 Å, 4 Ga at 2.56 Å and 6 Ir at 2.95 Å", "Ir": "4 Zn at 2.56 Å, 4 Ga at 2.56 Å and 6 Ni at 2.95 Å", "Zn": "4 Ni at 2.56 Å, 4 Ir at 2.56 Å and 6 Ga at 2.95 Å", "Ga": "4 Ni at 2.56 Å, 4 Ir at 2.56 Å and 6 Zn at 2.95 Å"}, "lowest_mixture_of_other_formulas": [{"formula": "Ir4ZnGa3", "space_group": "P4/mmm", "share_of_atoms": 0.478, "formation_energy_eV_per_atom": -0.448, "structure_is_from": "Alexandria"}, {"formula": "Ni6Zn5Ga", "space_group": "P2/m", "share_of_atoms": 0.452, "formation_energy_eV_per_atom": -0.286, "structure_is_from": "Alexandria"}, {"formula": "Ni13Ga9", "space_group": "C2/m", "share_of_atoms": 0.04, "formation_energy_eV_per_atom": -0.376, "structure_is_from": "the Materials Project"}, {"formula": "Ir6ZnGa9", "space_group": "P1", "share_of_atoms": 0.029, "formation_energy_eV_per_atom": -0.505, "structure_is_from": "our own calculations"}], "energy_above_that_mixture_meV_per_atom": 10}, "notes_on_the_results": {"notes": ["The formation energy is relative to ferromagnetic fcc Ni, fcc Ir, hcp Zn and α-Ga.", "The magnetic order is undecided, since the lowest states are too close to rank with confidence. DFT often gives a metal weak moments that the real one lacks, so this one's may not be real.", "Its states at the Fermi level have no value with spin–orbit coupling, since the ground state and the further runs with it and without it don't all have the same net moment, which may or may not be the coupling's doing."]}, "run_times": {"relaxation_and_ground_state": ["The learned potential PET-OMat, first guess at the structure, which DFT may not use (4 atoms): 11 s on 4 vCPUs (AMD EPYC).", "Our DFT code, r²SCAN single point, 6 runs: from 6 s (4 atoms, 1,024 k-points, light settings) to 26 s (8 atoms, 512 k-points, spin-polarised, light settings) on 4 vCPUs (AMD EPYC), summing to 75 s.", "Our DFT code, r²SCAN relaxation, 2 runs (4 atoms, 5 steps): 13 s (9×9×9 k-mesh, spin-polarised) and 20 s (16×16×16 k-mesh) on 4 vCPUs (AMD EPYC).", "Our DFT code, r²SCAN relaxation, 2 runs (4 atoms, 16×16×16 k-mesh, spin-polarised): 12 s (4 steps) and 14 s (5 steps) on 16 vCPUs (AMD EPYC).", "Our DFT code, r²SCAN single point with band energies (4 atoms, 16×16×16 k-mesh, bands at 145 k-points, spin-polarised): 28 s on 4 vCPUs (AMD EPYC).", "Our DFT code, r²SCAN single point with density of states (4 atoms, 14×14×14 k-mesh, spin-polarised): 18 s on 4 vCPUs (AMD EPYC).", "Our DFT code, r²SCAN+SOC single point with density of states (4 atoms, 14×14×14 k-mesh): 35 s on 16 vCPUs (AMD EPYC).", "Together these used 27 vCPU-minutes."]}}